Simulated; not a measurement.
{"formula": "BiCu2AlSe4", "space_group": "I-42m", "property": "phonon spectrum", "method": {"name": "harmonic phonons by finite displacements in r²SCAN+rVV10", "program": "Our DFT code for the forces and phonopy 4.13 for the interpolation, with our own scripts for the force constants and sums", "known_error": "In our tests of r²SCAN, 11 of 136 crystals with a measured structure had an imaginary mode, and in 7 crystals whose lowest mode was at 20i to 73i cm⁻¹, VASP's lay within 9 cm⁻¹ of it."}, "notes": ["The force constants are from frozen waves at 4 distinct wavevectors, on a superlattice that is at least 11 Å across.", "The LO–TO splitting is from Born charges and ε∞ found by perturbation theory in our DFT code with r²SCAN.", "The optical frequencies at Γ are without the shift of the longitudinal modes.", "The zone's boundary is listed only where a wave doubles the cell.", "The dispersion's lines are in the reciprocal axes of the conventional cell, and run from Γ up to the wave that doubles the primitive cell. A point with * is interpolated, which is least sure for the lowest branches, and can make a real mode imaginary. At ζ = 0 the longitudinal modes have their shift for that direction. A mode with * that lies below the lowest calculated one may be the interpolation's own error.", "A negative frequency is an imaginary one.", "Wavevectors q are in the reciprocal axes of the conventional cell.", "The vibrations are calculated without spin–orbit coupling, which can shift them with such heavy atoms.", "The remaining notes are on the crystal's structure and ground state.", "The ground state's two gaps alone don't show whether spin–orbit coupling has inverted the bands.", "r²SCAN+rVV10 puts Cu's and Ag's filled d levels too high, so such a compound's gap is typically 0.6 to 1.1 eV too narrow, and can close.", "With spin–orbit coupling a gap in r²SCAN+rVV10 is usually too narrow, unless the bands are inverted, so it needn't be nearer the real one than the gap without."], "caution": "Some of these results are doubtful; see the notes after them.", "structure": {"cell": {"a": 5.896, "c": 11.106}, "sites": [["Bi", "2a", 0, 0, 0], ["Cu", "4d", 0, 0.5, 0.25], ["Al", "2b", 0, 0, 0.5], ["Se", "8i", 0.2176, 0.2176, 0.359]], "relaxed_in": "r²SCAN+rVV10", "starting_structure": "a calculated one from the Alexandria database"}, "values": {"has_imaginary_modes": true, "most_imaginary_frequency_cm-1": -42, "most_imaginary_at": "q = (1/2, 0, 1/2)", "highest_frequency_cm-1": 391, "optical_frequencies_at_gamma_cm-1": [32, 32, 51, 61, 92, 92, 129, 142, 142, 158, 158, 165, 170, 176, 180, 186, 186, 202, 329, 329, 361], "highest_longitudinal_frequency_at_gamma_cm-1": 368, "frequencies_at_zone_boundary_cm-1": {"q = (1/2, 0, 1/2)": [-42, 34, 51, 53, 54, 66, 70, 81, 98, 126, 129, 132, 157, 157, 165, 167, 179, 180, 183, 190, 205, 326, 341, 375], "q = (1/2, 1/2, 0)": [22, 32, 33, 35, 45, 51, 69, 73, 121, 131, 134, 141, 148, 148, 174, 177, 178, 179, 179, 186, 201, 332, 337, 391], "q = (0, 0, 1)": [24, 24, 38, 39, 43, 43, 81, 81, 98, 114, 143, 143, 160, 160, 165, 169, 175, 177, 187, 187, 205, 332, 332, 367]}, "dispersion_cm-1": {"(ζ, 0, 0)": {"ζ = 0": [0, 0, 0, 32, 33, 51, 61, 92, 92, 129, 142, 155, 158, 160, 165, 170, 176, 180, 186, 188, 202, 329, 345, 361], "ζ = 1/4*": [-31, 22, 38, 44, 50, 53, 65, 82, 89, 128, 139, 144, 156, 159, 168, 171, 173, 183, 185, 189, 203, 327, 345, 368], "ζ = 5/12*": [-43, 37, 48, 51, 56, 67, 72, 77, 90, 127, 132, 133, 158, 160, 164, 167, 177, 182, 182, 190, 205, 326, 343, 373], "ζ = 1/2*": [-43, 42, 51, 51, 57, 62, 71, 80, 97, 124, 130, 133, 157, 157, 162, 169, 179, 181, 182, 190, 205, 326, 342, 375], "ζ = 3/4*": [-19, 42, 43, 48, 48, 52, 75, 80, 103, 117, 143, 143, 150, 150, 163, 173, 176, 182, 185, 187, 205, 329, 336, 371], "ζ = 1": [24, 24, 38, 39, 43, 43, 81, 81, 98, 114, 143, 143, 160, 160, 165, 169, 175, 177, 187, 187, 205, 332, 332, 367]}, "(ζ, ζ, 0)": {"ζ = 0": [0, 0, 0, 32, 33, 51, 61, 92, 92, 129, 142, 155, 158, 160, 165, 170, 176, 180, 186, 188, 202, 329, 345, 361], "ζ = 1/8*": [10, 17, 24, 33, 43, 51, 64, 88, 89, 130, 142, 148, 150, 162, 169, 170, 175, 182, 186, 188, 202, 330, 342, 365], "ζ = 1/4*": [19, 23, 36, 37, 52, 64, 71, 75, 84, 133, 138, 140, 145, 161, 170, 172, 175, 185, 185, 187, 202, 333, 337, 376], "ζ = 3/8*": [24, 28, 39, 40, 48, 57, 63, 76, 106, 133, 137, 139, 147, 152, 172, 175, 176, 183, 183, 186, 201, 333, 336, 386], "ζ = 1/2": [22, 32, 33, 35, 45, 51, 69, 73, 121, 131, 134, 141, 148, 148, 174, 177, 178, 179, 179, 186, 201, 332, 337, 391]}, "(0, 0, ζ)": {"ζ = 0": [0, 0, 0, 32, 32, 51, 61, 92, 92, 134, 142, 142, 158, 158, 165, 170, 180, 182, 186, 186, 202, 329, 329, 368], "ζ = 1/4*": [6, 6, 26, 34, 34, 49, 61, 90, 90, 133, 142, 142, 158, 158, 165, 170, 180, 180, 187, 187, 203, 329, 329, 367], "ζ = 1/2*": [14, 14, 38, 38, 41, 45, 67, 86, 86, 129, 143, 143, 159, 159, 166, 169, 177, 179, 187, 187, 204, 330, 330, 367], "ζ = 3/4*": [21, 21, 40, 40, 42, 42, 83, 83, 85, 122, 144, 144, 160, 160, 166, 168, 175, 178, 187, 187, 205, 331, 331, 367], "ζ = 1": [24, 24, 38, 39, 43, 43, 81, 81, 98, 114, 143, 143, 160, 160, 165, 169, 175, 177, 187, 187, 205, 332, 332, 367]}}, "density_of_states": {"bin_width_cm-1": 20, "percent_of_modes": [1, 6, 13, 9, 3, 2, 9, 11, 14, 12, 4, 0, 0, 0, 0, 0, 7, 1, 3, 1], "percent_imaginary": 3.1}, "mean_frequency_cm-1": null, "zero_point_energy_meV_per_atom": null, "vibrational_entropy_J_per_K_mol_atoms": null, "isochoric_heat_capacity_J_per_K_mol_atoms": null}, "ground_state": {"method": "r²SCAN+rVV10", "program": "our DFT code", "energy_above_hull_meV_per_atom": 87, "magnetic_order": "none"}, "notes_on_the_results": {"notes": ["There are imaginary modes at 1 of the 4 wavevectors that were calculated. The lowest calculated mode is 42i cm⁻¹ at q = (1/2, 0, 1/2). It has 52% of its kinetic energy on Se and 45% on Bi. So the crystal would distort at 0 K, unless zero-point motion prevents it. Heat can make such a structure stable, which harmonic phonons can't show.", "The sums over the modes don't count as values, since they need every mode to be real. With every imaginary mode, which is 3.1% of all, taken as a real one of the same size, the sums over the zone give a mean frequency of 147 cm⁻¹, a zero-point energy of 27.3 meV per atom, and at 298 K an entropy of 40.5 and a heat capacity of 23.6 J/(K·mol of atoms). The lowest gap in the spectrum runs from 190 to 201 cm⁻¹."]}, "run_times": {"this_property": ["Our DFT code, r²SCAN+rVV10 single point (8 atoms, 256 k-points): 24 s on 4 vCPUs (Intel Xeon).", "Our DFT code, r²SCAN+rVV10 single point, 34 runs: from 17 s (8 atoms, 256 k-points) to 70 s (16 atoms, 128 k-points) on 16 vCPUs (Intel Xeon), summing to 21 min.", "Our DFT code, r²SCAN DFPT permittivity and Born charges with their ground state (8 atoms, 200 k-points, further k-points of its own for the field's response): 19 s on 16 vCPUs (AMD EPYC).", "phonopy, phonon spectrum and thermal properties from given force constants (8 atoms): 2 s on 4 vCPUs (AMD EPYC).", "phonopy, phonon density of states from given force constants (8 atoms): 2 s on 4 vCPUs (AMD EPYC).", "phonopy, phonon dispersion from given force constants (8 atoms): 2 s on 4 vCPUs (AMD EPYC).", "Together these used 5.7 vCPU-hours."]}}